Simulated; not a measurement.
{"title": "A matched pair for the selective deposition of Ru: Ru(EtCp)₂, with AcOH as the inhibitor, on Ru(0001) and on TiO₂", "precursor": "Ru(EtCp)₂ [bis(ethylcyclopentadienyl)ruthenium]", "inhibitor": "AcOH [acetic acid]", "co-reactant": "H₂ [hydrogen]", "series": ["Selective deposition: each precursor, after AcOH [acetic acid], on two surfaces. The first is bare Ru(0001), and the second is amorphous TiO₂ with 4.1 OH per nm²", "Selective deposition: Ru(EtCp)₂ [bis(ethylcyclopentadienyl)ruthenium], after each inhibitor, on two surfaces. The first is bare Ru(0001), and the second is amorphous TiO₂ with 4.1 OH per nm²", "Selective deposition: Ru(EtCp)₂ [bis(ethylcyclopentadienyl)ruthenium], after AcOH [acetic acid], on two surfaces. The first is bare Ru(0001), and the second is each member in turn"], "method": "Plane-wave PAW DFT, on periodic slabs. Learned potentials quenched any glass and proposed the poses and paths, and r²SCAN+rVV10 refined the lowest, so it gives the structures, bond lengths and charges. The other functionals' energies are single points on those structures, with hybrids only where the slab has a gap. A lower pose or path may exist, and only a few sorts of first reaction were searched. On a layer those were up to three sorts at what is left of the surface, and one attack on the inhibitor.", "known_errors": "Such calculations failed our test of whether they predict a measured selectivity. A kinetic rule, which we fixed beforehand, turned their energies into a call of growth on one surface, on the other, or with no selectivity. It was right for 22 of 50 published cases (44%), where always saying “no selectivity” is right for 25. Of the 25 selective cases it got 6 and had 3 backwards, and it called 9 of the other 25 selective. Where all the functionals agreed it was right for 19 of 38. On 24 further cases it got 11, as does that same guess. This tests the slabs, the energies and that rule together, and says nothing of any one energy's accuracy. The simpler comparisons of rates that are given here weren't tested themselves, and neither they nor the methods' agreement should be read as a forecast of whether or where a film grows. Each surface is one small, ideal patch, which is taken to stay as it is. A rate is that of the most reactive site that was found, however scarce, so a face with few such sites can seem as reactive as one with many. Steps, grain boundaries, dirt, later reactions, the precursor's decomposition in the gas and the growth of nuclei are left out, so a ratio of first steps' rates isn't a film's selectivity. This method's transition states missed our check against measurements: r²SCAN+rVV10 put 18 of 19, mostly of small molecules on silicon and metals, lower against the gas than experiments do, and was off by 0.38 eV on average (76% of their mean size, or 3.7 decades in a rate at 250 °C), and rev-vdW-DF2 by 0.30 eV (59%). A second check judged r²SCAN+rVV10's mean errors by pass marks that we fixed beforehand. Its measurements are mostly of small molecules, and its desorptions mostly of weakly bound ones, near 200 K. The 55 free-energy barriers to desorption from metals were 22% off, mostly too high, which passes, but is no better than guessing one value for all (rev-vdW-DF2 was 30% off, mostly too low, and misses). Without Au and Ag r²SCAN+rVV10's error is 32%, which would miss. The 31 on bare oxides and graphite were 18% off, which passes (rev-vdW-DF2 was 29% off, and misses). The 20 prefactors of desorption were 1.5 decades off, mostly too high, which only just passes, but is no better than guessing one value for all. The 16 free-energy barriers to a first reaction on metals were 26% off, mostly too low, which misses (rev-vdW-DF2 was 26% off, mostly too low, and misses). The 14 free-energy barriers to a layer's decomposition on metals were 51% off, mostly too high, which misses, and is no better than guessing one value for all (rev-vdW-DF2 was 50% off, and misses). The worst was four times too high, in a perfect layer that left its fragments no free site, and 3 more layers gave no value. The 10 chances that a precursor reacts at a collision were 4.2 decades off, too high in 8, which misses, and is no better than guessing one value for all (rev-vdW-DF2 was 4.0 decades off, too high in 8, and misses). About half of those references are our estimates from the dose that saturates a face, whereas the calculation is for its best site. The 12 chances that H₂ or CH₄ reacts at a collision with a metal were 1.6 decades off, too high in 12, which passes (rev-vdW-DF2 was 1.0 decades off, too high in 10, and passes). The 43 full layers' densities were 27% off, which misses. On metals the outcome was right for 42 of 43 molecules that react on heating, and 18 of 27 that leave whole, which misses. Another 5 of its slowest cases hadn't ended. No rate was checked for a precursor of Mo, Ru or Hf, on a native oxide, or for any precursor on a layer.", "definitions": "Energies are electronic ones, in eV, with no zero-point term. A binding energy, a top and a reaction energy count from the surface and the molecule apart, and are negative where they lie lower. A reaction's top is its highest saddle, or what stands in for one, and its products may lie higher still. Its barrier is that top above the whole molecule's bound state, as it's given. No barrier was searched between that state and the gas or a path's start, so the desorption barrier is taken as the binding's size. A reaction's values are those of the site where its path was followed, and its product may lie lower at another. A table of the fastest reaction's rates takes each method's own fastest at each temperature. But on a layer each reaction's way in from the gas was followed too, and gives the top where it's the harder step. A layer's loss counts from the intact layer, with any co-reactant apart. It's that of one of the better-held molecules, so a weaker one may go sooner, and the last ones later. A method that has no value for it is given r²SCAN+rVV10's in the fates. Those and the uptakes are a freshly dosed layer's, before any co-reactant. A star marks what is bound to the surface, and ·H a molecule or ligand that has taken up a hydrogen.", "rates": {"about": "Rates are by transition-state theory, from each named method's energies on r²SCAN+rVV10's structures, with a value for each temperature. The spread is the range of the methods' logarithms. rev-vdW-DF2 and optB88-vdW are close kin, so their agreement shows little. Gases are ideal, with their translation, rigid rotation, symmetry number and spin. Calculated vibrations are r²SCAN+rVV10's harmonic ones, of the whole molecule and of the surface's light atoms that it engages. A small imaginary one counts as real, and any under 50 cm⁻¹ is raised to that. Estimated vibrations come from a rule of ours, which turns a gas's rigid motions into soft vibrations and is fitted to calculated ones, so their prefactors are only typical ones. On 919 calculated states, most of them outside that fit, it misses the free energy's thermal part by 12% on average (about 13-fold in a rate at 280 °C), and by far more with bulky ligands, so it's shifted to match a like calculated state where there is one. For a bulky precursor that is bonded or reacting on an insulator's layer, that shift instead comes from fits of ours to how tightly its structure is held, made on about 4,000 calculated states. With each face left out in turn, they miss those states' thermal part by 5% on average (about threefold in a rate at 250 °C). They're less sure in the most crowded states, and at a top that is no saddle. On a conductor's layer the same fits are used, and are less sure, since they were made on insulators. They're corrected there by half of their mean miss on the clean face, for that precursor or else for others. Every site is taken to cover 0.2 nm², to match the calculated one, to ignore its neighbours and to trap each molecule that strikes it while it's empty. Desorption follows from that by detailed balance. “At once” marks a constant over kT/h, about 10¹³ s⁻¹, where this theory fails and no spread is given. A reaction's rate is how fast an unreacted site is converted for good, if that were its only reaction. A product can fall back until its by-product leaves, or until a further step uses it up, which is assumed to take a second. Only the time that a site spends unreacted is counted, so a rate can exceed that step's. A layer's group that leaves as a molecule counts as lost only once it's in the gas. An H atom that splits off an arriving molecule on a metal is assumed not to return. The rate includes the wait for a molecule, so it can't exceed the collisions, and methods that all reach that limit may still differ on the barrier. Tunnelling, other conformers and a weakly bound molecule's free gliding are left out, so the spread isn't the whole error. These are single steps on an ideal face, and not rates of growth.", "celsius": [150, 250, 350], "pressures_Pa": {"precursor": 10, "inhibitor": 100, "co-reactant": 100}}, "surfaces": {"Ru(0001)": {"is": "bare Ru(0001)", "work_function_eV": {"r²SCAN+rVV10": 5.15}}, "TiO₂": {"is": "amorphous TiO₂ with 4.1 OH per nm²", "note": "This is one patch of 1.5 nm² of one glass, whose sites differ from each other and from other patches'. It has a hollow about 5 Å deep.", "slab's_band_edges_from_the_vacuum_eV": {"r²SCAN+rVV10": {"highest_filled": -7.82, "lowest_empty": -4.6}, "HSE06-D3(BJ)": {"highest_filled": -8.55, "lowest_empty": -4.15}}}}, "precursor_on_the_clean_surfaces": {"Ru(0001)": {"doubts": ["Some of these results are doubtful; see the notes after them."], "whole_molecule": {"shortest_distances_Å": {"its Ru to the face's Ru": 2.56, "its C to the face's Ru": 2.14}, "its_most_stretched_bond": "Ru–C, by 114%", "bader_charge_of_the_bound_molecule_e": -0.38, "binding_energy_eV": {"r²SCAN+rVV10": -3.15, "rev-vdW-DF2": -2.7, "optB88-vdW": -2.62, "spread": "0.53 eV (17%)"}, "vibrations": "calculated", "desorption": {"log10_prefactor_per_second_at_250_C": 18.1, "log10_rate_constant_per_second": {"r²SCAN+rVV10": [-20.3, -13.0, -8.0], "rev-vdW-DF2": [-15.0, -8.6, -4.3], "optB88-vdW": [-14.0, -7.9, -3.7], "spread": [6.3, 5.1, 4.3]}}}, "fastest_reaction_by_r²SCAN+rVV10_at_250_C": {"equation": "Ru(EtCp)₂ → C₁₄H₁₇Ru* + H*, by C–H scission", "doubts": ["Its top is the highest structure on the lowest way through all that DFT's search calculated, and may be no true saddle.", "Some of these results are doubtful; see the notes after them."], "sort": "scission of one of its C–H bonds", "lengths_at_its_top_Å": {"C–H, parting": 1.44}, "bader_charge_of_the_gas's_atoms_at_its_end_e": -0.59, "reaction_energy_eV": {"r²SCAN+rVV10": -3.94, "rev-vdW-DF2": -3.44, "optB88-vdW": -3.31, "spread": "0.63 eV (16%)"}, "vibrations": "calculated", "log10_prefactor_per_second_at_250_C": 13.0, "notes_on_the_results": {"doubts": ["An approximate top stands in for its transition state, so its rate is rough.", "On its path the molecule comes near its periodic image, so the values include that contact."]}}, "other_reactions": [{"equation": "Ru(EtCp)₂ → Ru(EtCp)* + EtCp*", "no_result": "DFT followed it, but its top, its product or its rate was unsound, so its values are left out. As calculated it wasn't clearly faster than those that are given, though it might be."}], "notes_on_the_results": {"doubts": ["The bound molecule comes within 2.3 Å of its periodic image, so its energy includes that contact.", "The bound molecule has a bond far longer than in the gas (Ru–C, by 114%), so it's only loosely called whole. Its binding, and the barriers that count from it, are those of a molecule that has already opened or partly come apart."]}}}, "inhibitor_on_the_clean_surfaces": {"Ru(0001)": {"whole_molecule": {"shortest_distances_Å": {"its O to the face's Ru": 2.15}, "its_most_stretched_bond": "O–H, by 4%", "bader_charge_of_the_bound_molecule_e": -0.04, "binding_energy_eV": {"rev-vdW-DF2": -0.92, "optB88-vdW": -0.95}, "vibrations": "calculated", "desorption": {"log10_prefactor_per_second_at_250_C": 16.7, "log10_rate_constant_per_second": {"r²SCAN+rVV10": [4.2, 6.6, 8.2], "rev-vdW-DF2": [6.4, 8.4, 9.7], "optB88-vdW": [6.1, 8.1, 9.5], "spread": [2.2, 1.8, 1.5]}}}, "fastest_reaction_by_r²SCAN+rVV10_at_250_C": {"equation": "AcOH → OAc* + H*, by O–H scission", "doubts": ["Some of these results are doubtful; see the notes after them."], "sort": "scission of its O–H bond", "lengths_at_its_top_Å": {"O–H, parting": 1.25}, "bader_charge_of_the_gas's_atoms_at_its_end_e": -0.89, "reaction_energy_eV": {"r²SCAN+rVV10": -2.26, "rev-vdW-DF2": -1.93, "optB88-vdW": -1.94, "spread": "0.33 eV (15%)"}, "vibrations": "calculated and estimated", "log10_prefactor_per_second_at_250_C": 12.8, "notes_on_the_results": {"doubts": ["Its reaction energy is that of a lower form of the product, to which no way was calculated."]}}, "other_reactions": [{"equation": "AcOH → C₂H₃O₂* + H*, by C–H scission", "doubts": ["Some of these results are doubtful; see the notes after them."], "r²SCAN+rVV10": {"reaction_energy_eV": -1.68}, "notes_on_the_results": {"doubts": ["Its reaction energy is that of a lower form of the product, to which no way was calculated."]}}]}, "TiO₂": {"cell": "1.46 nm², 117 atoms before the gas, 1×1 k-points and 540 eV", "whole_molecule": {"shortest_distances_Å": {"its O to the face's Ti": 2.16, "its H to the face's O": 1.58}, "its_most_stretched_bond": "O–H, by 5%", "bader_charge_of_the_bound_molecule_e": 0.03, "binding_energy_eV": {"r²SCAN+rVV10": -1.35, "rev-vdW-DF2": -1.17, "optB88-vdW": -1.28, "HSE06-D3(BJ)": -1.32, "ωB97M-V": -1.28, "spread": "0.18 eV (13%)"}, "vibrations": "calculated", "desorption": {"log10_prefactor_per_second_at_250_C": 18.1, "log10_rate_constant_per_second": {"r²SCAN+rVV10": [3.1, 6.0, 7.9], "rev-vdW-DF2": [5.2, 7.7, 9.3], "optB88-vdW": [3.9, 6.6, 8.5], "HSE06-D3(BJ)": [3.5, 6.3, 8.1], "ωB97M-V": [4.0, 6.7, 8.5], "spread": [2.1, 1.7, 1.4]}}}, "fastest_reaction_by_r²SCAN+rVV10_at_250_C": {"equation": "OH* + AcOH → OAc* + H₂O", "sort": "condensation of its O–H with the face's O–H group", "lengths_at_its_top_Å": {"O–H, parting": 1.32, "H–O, forming": 1.12, "Ti–O, forming": 3.07}, "reaction_energy_with_the_by_product_in_the_gas_eV": {"r²SCAN+rVV10": -0.77, "rev-vdW-DF2": -0.63, "optB88-vdW": -0.7, "HSE06-D3(BJ)": -0.72, "ωB97M-V": -0.74, "spread": "0.14 eV (18%)"}, "desorption_barrier_of_the_by_product_eV": {"r²SCAN+rVV10": 0.55, "rev-vdW-DF2": 0.4, "optB88-vdW": 0.46, "HSE06-D3(BJ)": 0.43, "ωB97M-V": 0.48, "spread": "0.15 eV (27%)"}, "vibrations": "calculated", "log10_prefactor_per_second_at_250_C": 12.7}, "other_reactions": [{"equation": "AcOH → OAc* + H*, by O–H scission", "r²SCAN+rVV10": {"reaction_energy_eV": -1.32}, "notes_on_the_results": {"doubts": ["At 250 °C its product mostly falls back."]}}]}}, "inhibitor_layers": {"Ru(0001)": {"form": "a layer of C₂H₃O₂ from AcOH, held by O–Ru bonds (AcOH → C₂H₃O₂* + ½ H₂)", "molecules_in_the_cell": 12, "molecules_per_nm2": 7.6, "height_Å": 4.6, "bonds_to_the_face": {"O–Ru": {"for_each_molecule": 2.0, "mean_Å": 2.08}}, "share_of_the_face_hidden_from_above": 0.99, "widest_opening_from_above_Å": 0.4, "widest_opening_with_one_missing_Å": 2.1, "energy_of_adding_the_first_eV": {"r²SCAN+rVV10": -1.55, "rev-vdW-DF2": -1.35, "optB88-vdW": -1.44, "spread": "0.20 eV (13%)"}, "loss_by_heat": {"equation": "C₂H₃O₂* → C₂H₃O* + O*", "doubts": ["An acid's layer on a metal may also decompose by C–H scission, which wasn't searched, and so may go far sooner than this.", "Some of these results are doubtful; see the notes after them."], "reaction_energy_eV": {"r²SCAN+rVV10": 2.07, "rev-vdW-DF2": 2.01, "optB88-vdW": 2.04, "spread": "0.06 eV (3%)"}, "vibrations": "calculated and estimated", "log10_rate_of_crossing_its_top_per_molecule_per_second": {"r²SCAN+rVV10": [-19.1, -12.9, -8.7], "rev-vdW-DF2": [-18.3, -12.3, -8.2], "optB88-vdW": [-19.3, -13.0, -8.8], "spread": [1.0, 0.7, 0.6]}, "notes_on_the_results": {"doubts": ["By r²SCAN+rVV10 at 250 °C its product mostly falls back, so its rate of crossing is an upper limit on its decomposing by this path.", "In C₂H₃O₂* → C₂H₃O* + O* nothing was followed to the gas. Its products lie where the path ended, which may be far above their lowest places. So the molecule may decompose nearly as fast as it crosses that top."]}}, "loss_by_H₂": {"equation": "C₂H₃O₂* + H₂ → AcOH + H*", "doubts": ["Some of these results are doubtful; see the notes after them."], "reaction_energy_with_the_by_product_in_the_gas_eV": {"r²SCAN+rVV10": 1.78, "rev-vdW-DF2": 1.55, "optB88-vdW": 1.76, "spread": "0.23 eV (13%)"}, "vibrations": "calculated", "notes_on_the_results": {"doubts": ["This is of H₂'s binding. The face has rearranged under the bound molecule, in that 1 of its Ru–O bonds parted. The binding includes that, and no barrier to it was searched for."]}}}, "TiO₂": {"form": "a layer of C₂H₃O₂ from AcOH, held by O–Ti bonds, in place of some of the face's OH (AcOH + OH* → C₂H₃O₂* + H₂O)", "molecules_in_the_cell": 6, "molecules_per_nm2": 4.1, "height_Å": 1.9, "bonds_to_the_face": {"O–Ti": {"for_each_molecule": 2.3, "mean_Å": 2.13}, "C–Ti": {"for_each_molecule": 0.3, "mean_Å": 2.53}}, "share_of_the_face_hidden_from_above": 0.7, "widest_opening_from_above_Å": 4.9, "widest_opening_with_one_missing_Å": 6.4, "energy_of_adding_the_first_eV": {"r²SCAN+rVV10": -0.78, "rev-vdW-DF2": -0.64, "optB88-vdW": -0.71, "HSE06-D3(BJ)": -0.73, "ωB97M-V": -0.76, "spread": "0.14 eV (18%)"}, "loss_by_H₂": {"equation": "C₂H₃O₂* + H₂ → AcOH + H*", "doubts": ["Some of these results are doubtful; see the notes after them."], "note": "In r²SCAN+rVV10 its top is crossed far faster than this, and the rate is set by the escape of what leaves.", "reaction_energy_with_the_by_product_adsorbed_eV": {"r²SCAN+rVV10": 1.14, "optB88-vdW": 1.17, "HSE06-D3(BJ)": 0.91, "ωB97M-V": 1.09}, "reaction_energy_with_the_by_product_in_the_gas_eV": {"r²SCAN+rVV10": 2.29, "rev-vdW-DF2": 2.18, "optB88-vdW": 2.38, "HSE06-D3(BJ)": 2.08, "ωB97M-V": 2.12, "spread": "0.30 eV (13%)"}, "vibrations": "calculated", "notes_on_the_results": {"doubts": ["A stretch of its way has no located saddle, and a higher one may lie there.", "The layer is crowded, in that its weakest molecule gains 0.6 eV less than a lone one in r²SCAN+rVV10. Any one molecule's loss can relieve that, so a fast loss may only thin the layer."]}}}}, "precursor_on_a_full_layer": {"Ru(0001)": {"cell": "1.57 nm², with 184 atoms in the slab and its layer, 2×2 k-points and a cutoff of 540 eV", "not_searched": ["The clean face's reaction Ru(EtCp)₂ → Ru(EtCp)* + EtCp* wasn't searched here."], "whole_molecule": {"shortest_distances_Å": {"its H to an inhibitor's H": 2.17}, "height_of_its_Ru_above_the_undisturbed_layer's_highest_heavy_atom_Å": 4.9, "bader_charge_of_the_bound_molecule_e": 0.01, "binding_energy_eV": {"r²SCAN+rVV10": -0.53, "rev-vdW-DF2": -0.42, "optB88-vdW": -0.63, "spread": "0.21 eV (40%)"}, "vibrations": "estimated", "desorption": {"log10_rate_constant_per_second": {"r²SCAN+rVV10": ["at once", "at once", "at once"], "rev-vdW-DF2": ["at once", "at once", "at once"], "optB88-vdW": [12.0, "at once", "at once"]}}}}, "TiO₂": {"cell": "1.46 nm², with 147 atoms in the slab and its layer, 1×1 k-points and a cutoff of 540 eV", "whole_molecule": {"shortest_distances_Å": {"its H to an inhibitor's O": 2.4}, "height_of_its_Ru_above_the_undisturbed_layer's_highest_heavy_atom_Å": 0.0, "bader_charge_of_the_bound_molecule_e": 0.02, "binding_energy_eV": {"r²SCAN+rVV10": -0.98, "rev-vdW-DF2": -0.89, "optB88-vdW": -1.27, "HSE06-D3(BJ)": -1.14, "spread": "0.38 eV (39%)"}, "vibrations": "estimated", "desorption": {"log10_prefactor_per_second_at_250_C": 18.2, "log10_rate_constant_per_second": {"r²SCAN+rVV10": [7.9, 9.9, 11.2], "rev-vdW-DF2": [8.9, 10.7, 11.9], "optB88-vdW": [4.4, 7.1, 8.9], "HSE06-D3(BJ)": [6.0, 8.4, 9.9], "spread": [4.5, 3.6, 3.0]}}}, "reactions": "The layer leaves no site for exchange of its EtCp with the face's O–H. The clean face's reaction Ru(EtCp)₂ → Ru(EtCp)* + EtCp* wasn't searched here. The products of an attack at the O that anchors the inhibitor, with a ligand going to the face's Ti didn't keep their bonds as DFT relaxed them."}}, "precursor_on_a_layer_with_one_molecule_missing": {"Ru(0001)": {"cell": "1.57 nm², with 177 atoms in the slab and its layer, 2×2 k-points and a cutoff of 540 eV", "not_searched": ["The clean face's reaction Ru(EtCp)₂ → Ru(EtCp)* + EtCp* wasn't searched here."], "whole_molecule": {"shortest_distances_Å": {"its C to an inhibitor's H": 2.59}, "height_of_its_Ru_above_the_undisturbed_layer's_highest_heavy_atom_Å": 3.4, "bader_charge_of_the_bound_molecule_e": 0.01, "binding_energy_eV": {"r²SCAN+rVV10": -0.65, "rev-vdW-DF2": -0.53, "optB88-vdW": -0.81, "spread": "0.28 eV (43%)"}, "vibrations": "estimated", "desorption": {"log10_rate_constant_per_second": {"r²SCAN+rVV10": [11.8, "at once", "at once"], "rev-vdW-DF2": ["at once", "at once", "at once"], "optB88-vdW": [10.0, 11.6, 12.6]}}}, "fastest_reaction_by_r²SCAN+rVV10_at_250_C": {"equation": "Ru(EtCp)₂ → C₁₄H₁₇Ru* + H*, by C–H scission", "doubts": ["Some of these results are doubtful; see the notes after them."], "sort": "scission of one of its C–H bonds", "lengths_at_its_top_Å": {"C–H, parting": 1.65}, "reaction_energy_eV": {"r²SCAN+rVV10": -0.19, "rev-vdW-DF2": 0.27, "optB88-vdW": 0.11, "spread": "0.46 eV (242%)"}, "vibrations": "estimated", "log10_prefactor_per_second_at_250_C": 12.3, "notes_on_the_results": {"doubts": ["By r²SCAN+rVV10 at 250 °C its H could return within a second, so its rate holds only if that H is carried off."]}}}}, "comparison": {"about": "These are calculated steps on ideal slabs, and no forecast of whether or where a film grows, even where the methods agree. A rule that we built on such steps called 22 of 50 published cases of selective deposition rightly (44%), where always saying “no selectivity” gets 25. What follows comes from the same states as the rates above. The precursor's uptake is how often an empty site gains it for at least a second. Where the bound molecule stays that long, every collision is assumed to count, less any that a calculated saddle before that state turns back. Otherwise it's the collisions times the chance of its likeliest reaction that leaves its central atom there. It has a range where a product can fall back or carry that atom off, or where the whole molecule, if it ignored its neighbours, would fill most sites but leaves within a second, as the further step that uses that state up takes a second or no time. Where r²SCAN+rVV10 has a by-product leave within that second, its calculated exit is the further step, and gives no range. By our own criterion the inhibitor stays where a lone molecule takes the layer's form within 100 s at 100 Pa, and then can't return to the gas within a second. A form that loses an H to a metal, or an acidic one to a bare metallic nitride's N or a metal's adsorbed O (whose hop to the metal is assumed), stays instead unless it's over 0.2 eV uphill in free energy, with that H adsorbed or gone as H₂ at 0.1 Pa, and always where we lack the H's energy. The layer is then taken to be complete, unless heat removes one of its molecules, or takes one over the top of a scission on a metal (other than a β hydrogen's), within a second, which may only thin it, and the precursor then has no rate. Nor has it where a form that wouldn't last crosses such a top, or loses one of two fragments other than H, sooner than it returns to the gas. Otherwise, where no form stays the surface is taken to be clean, though a few molecules may still break there, and where only another form does, whose layer wasn't calculated, the precursor has no rate. A layer is full by our own cut-off on what a further molecule gains, and a missing molecule's site is as it was before the inhibitor came. Further bonds, cross-links and reactions of a molecule's leftover ligands are left out, and only a few sorts of loss were searched. A form that has given off a by-product is assumed not to return, though on a hydroxylated oxide it might, by taking a neighbouring OH's proton.", "the_inhibitor's_fate": {"Ru(0001)": {"note": "These leave out a possible way of decomposing, which wasn't searched.", "r²SCAN+rVV10": ["stays", "stays", "stays"], "rev-vdW-DF2": ["stays", "stays", "stays"], "optB88-vdW": ["stays", "stays", "stays"]}, "TiO₂": {"note": "These leave out its decomposition, which has no calculated rate.", "r²SCAN+rVV10": ["stays", "stays", "stays"], "rev-vdW-DF2": ["stays", "stays", "stays"], "optB88-vdW": ["stays", "stays", "stays"], "HSE06-D3(BJ)": ["stays", "stays", "stays"], "ωB97M-V": ["stays", "stays", "stays"]}}, "log10_of_the_precursor's_uptake_on_Ru(0001)_over_that_on_TiO₂": {"without the inhibitor": {"r²SCAN+rVV10": ["0.0 to 13.8", 11.3, 9.8], "rev-vdW-DF2": [14.1, 11.6, 10.2], "optB88-vdW": ["0.0 to 10.8", 9.4, 8.0], "spread": [14.1, 2.2, 2.2]}}, "at_250_C": {"the inhibitor": "By r²SCAN+rVV10, on Ru(0001) the inhibitor stays, and on TiO₂ it stays. On Ru(0001) the layer may decompose far sooner than calculated, by a scission that wasn't searched. On TiO₂ no rate is given for the layer's loss by heat. The film's own surface is like Ru(0001), so in this model further doses of the inhibitor would fare on the film as they do there.", "without the inhibitor": "By r²SCAN+rVV10, on Ru(0001) the precursor binds by 3.2 eV and stays, and is assumed to be taken up at every collision, which is an upper limit, as any barrier on its way in is left out. On Ru(0001) its bound state already has a bond far longer than in the gas, and so is partly reacted. On TiO₂ the precursor is taken up by reacting (O–H* + Ru(EtCp)₂ → O–Ru(EtCp)* + EtCpH), at about 10^-7 s⁻¹. Its calculated uptake is at least tenfold faster on Ru(0001) by all 3 methods."}}}